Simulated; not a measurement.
{"formula": "CuF2", "space_group": "P2_1/c", "property": "relaxed structure and ground state", "method": {"name": "PBE", "program": "dft", "in_general": "The crystal is relaxed with density functional theory in a plane-wave PAW code, using PBE, a GGA functional, with spin. DFT starts from a learned potential's guess (PET-MAD or PET-OMat) where that lies near the starting structure, and from the starting structure too where the guess goes far. A few collinear magnetic orders are tried wherever a moment survives, and the relaxation keeps the starting symmetry unless such an order lowers it. All this is at 0 K, for perfectly ordered crystals, without zero-point energy, spin–orbit coupling, a Hubbard U or long-range dispersion forces."}, "structure": {"cell": {"a": 3.455, "b": 4.616, "c": 5.357, "beta": 119.28}, "sites": [["Cu", "2a", 0, 0, 0], ["F", "4e", 0.2353, 0.2034, 0.7895]], "relaxed_in": "PBE", "starting_structure": "a measured one from the Crystallography Open Database", "before_relaxation": {"space_group": "P2_1/c", "cell": {"a": 3.309, "b": 4.569, "c": 5.362, "beta": 121.11}, "sites": [["Cu", "2a", 0, 0, 0], ["F", "4e", 0.2558, 0.2032, 0.7951]]}}, "values": {"volume_Å3_per_atom": 12.42, "density_g_per_cm3": 4.53, "formation_energy_eV_per_atom": -1.512, "band_gap_eV": 0.73, "least_direct_gap_eV": 0.9, "magnetic_order": "antiferromagnetic", "net_spin_moment_μB_per_formula_unit": 0.0, "largest_atomic_spin_moment_μB": 0.62}, "measured": ["Measured at an unlisted temperature: a = 3.309 Å, b = 4.569 Å, c = 5.362 Å and β = 121.11° (Fischer et al., Journal of Physics and Chemistry of Solids 35, 1683, 1974; COD 1533167). The relaxed volume is 7.4% larger. In the measured cell, the relaxed fractional coordinates put every atom within 0.06 Å of its measured place."], "notes_on_the_results": {"notes": ["Relaxed CuF₂: space group P2_1/c, 6 atoms in the primitive cell, 12.42 Å³ per atom, 4.53 g/cm³", "Neighbours: Cu has 6 F (4 at 1.93 and 2 at 2.49 Å). F has 3 Cu (2 at 1.93 and 1 at 2.49 Å, the nearest two 133° apart). The shortest Cu–Cu distance is 3.46 Å.", "The strongest bonds, judged by their lengths, form layers, but the longer bonds between those, of which the shortest is Cu–F at 2.49 Å, add up to enough for the network to count as three-dimensional. They wouldn't if all were about 0.1 Å longer, so calling it three-dimensional says little about how firmly the layers hold.", "Formation energy: −1.512 eV per atom, from fcc Cu (space group Fm-3m) and F₂ molecules.", "Magnetism: antiferromagnetic, with no net moment. Spins are opposed in all of the Cu–Cu pairs at 3.46 Å and in all at 3.54 Å. The spins form alternating (1 0 −2) layers, 2.5 Å apart. The moments within atomic spheres, whose radii are about 0.4 of each atom's shortest bond and so grow with it, are Cu ±0.62 μB.", "This is the lowest state found from 12 collinear starts. On the structure relaxed from parallel spins, rougher runs with fewer k-points give the states these energies in meV per Cu, by the share of Cu–Cu pairs that are opposed: this order (all at 3.42 Å, all at 3.53 Å and none at 4.58 Å), −37; half at 3.42 Å, all at 3.53 Å and none at 4.58 Å, −33; none at 3.42 Å, all at 3.53 Å and none at 4.58 Å, −28; none at 3.42 Å, half at 3.53 Å and all at 4.58 Å, −21; parallel, 0. With each relaxed and with the full k-points, this state lies 45 meV per Cu below parallel spins. The list leaves out further states, from −21 up. In the list, the state at 0 is a metal.", "Band gap (PBE): 0.73 eV, indirect. The least direct gap is 0.90 eV. That is in the zone of the magnetic cell, which is twice as large as the crystal's primitive cell and folds its bands."]}, "run_times": {"this_calculation": ["PBE single point, 16 runs: from 5 s (6 atoms, 270 k-points, light settings) to 12 s (12 atoms, 150 k-points, spin-polarised, light settings) on 4 vCPUs (AMD EPYC), summing to 2.0 min.", "PBE single point (24 atoms, 80 k-points, spin-polarised, light settings): 12 s on 16 vCPUs (Intel Xeon).", "PBE relaxation, 4 runs (spin-polarised): from 7 s (12 atoms, 252 k-points, 2 steps) to 27 s (6 atoms, 528 k-points, 9 steps) on 16 vCPUs, summing to 56 s.", "PBE single point with band energies, 2 runs (12 atoms, 252 k-points, spin-polarised): 9 s (bands at 257 k-points) and 9 s (bands at 38 k-points) on 16 vCPUs.", "Together these used 31 vCPU-minutes."]}}